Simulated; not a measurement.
{"material": "amorphous Si₅₆La₃₆Ti₈ oxide", "nominal_atomic_percent": {"La": 12.77, "O": 64.54, "Si": 19.86, "Ti": 2.84}, "how_its_cells_were_made": "The learned potential PET-MAD-S 1.6 cooled 6 melts of about 100 atoms (starting temperature 3900 to 4300 K) at 85 to 95 K/ps, with its pressure corrected to DFT's, to 45% of their starting temperature, and then to 300 K in a few ps. VASP, in r²SCAN+rVV10 without spin, then relaxed each glass's atoms and volume at 0 K. Springs kept the hot anions from pairing. So fast a quench leaves more disorder than a real glass has, and the composition may really crystallise or unmix.", "cell": "Number 1 of 6. One cell's values scatter about the glass's.", "atoms_in_the_cell": {"La": 12, "O": 64, "Si": 20, "Ti": 3}, "structure": {"method": "A learned potential's quench, last relaxed in r²SCAN+rVV10 by our DFT code.", "cubic_cell_side_angstrom": 11.131, "positions_angstrom": {"La": [[4.13, 6.33, 4.0], [8.66, 3.06, 6.64], [0.79, 4.39, 7.86], [10.0, 2.65, 11.04], [0.97, 8.69, 4.92], [1.7, 3.31, 4.57], [3.01, 10.39, 7.63], [0.76, 0.28, 2.2], [5.97, 8.58, 1.29], [7.71, 8.28, 4.72], [4.43, 3.18, 7.66], [7.11, 0.97, 2.19]], "O": [[2.45, 3.39, 6.83], [6.97, 8.85, 9.45], [6.98, 6.72, 7.88], [8.3, 9.43, 6.66], [4.37, 1.37, 0.75], [5.27, 8.36, 3.59], [10.96, 2.45, 5.86], [0.09, 11.09, 4.65], [6.18, 6.61, 5.45], [2.09, 10.1, 0.92], [4.22, 3.92, 4.91], [2.37, 3.67, 9.9], [9.79, 0.53, 6.92], [9.46, 0.39, 1.35], [7.31, 0.76, 6.96], [6.3, 4.15, 9.82], [4.11, 5.35, 10.57], [1.7, 5.64, 0.52], [9.35, 4.49, 4.55], [4.66, 0.88, 6.84], [7.3, 6.76, 2.59], [6.48, 4.5, 3.73], [5.81, 1.72, 9.35], [6.54, 10.83, 10.99], [9.54, 5.05, 7.8], [2.08, 7.64, 3.1], [7.51, 2.34, 0.28], [1.87, 8.54, 9.92], [2.33, 5.05, 3.15], [8.55, 10.84, 9.04], [0.42, 2.28, 9.04], [0.5, 5.27, 5.55], [2.65, 1.72, 2.93], [7.89, 9.78, 2.61], [2.32, 6.49, 8.27], [5.06, 10.63, 2.36], [5.15, 2.49, 2.84], [1.17, 8.68, 7.38], [10.56, 9.32, 2.32], [3.85, 8.06, 0.71], [8.53, 4.31, 2.09], [11.06, 6.86, 8.94], [10.85, 6.0, 3.08], [6.2, 2.17, 5.19], [3.99, 10.03, 10.15], [8.67, 6.8, 9.81], [10.32, 4.73, 10.24], [3.38, 3.65, 1.21], [6.59, 4.26, 6.84], [4.17, 8.38, 7.66], [9.79, 7.21, 5.1], [2.92, 7.0, 5.75], [6.05, 10.64, 4.98], [6.23, 6.72, 10.5], [6.05, 4.92, 1.24], [8.67, 9.33, 0.2], [10.77, 2.95, 2.66], [8.4, 2.21, 3.73], [2.99, 9.97, 4.8], [4.59, 5.72, 7.38], [8.36, 2.67, 8.99], [1.18, 1.75, 0.28], [1.34, 0.47, 6.86], [3.07, 1.26, 9.4]], "Si": [[3.53, 6.99, 7.24], [7.19, 5.19, 2.4], [0.03, 0.82, 6.04], [5.51, 3.3, 4.23], [5.68, 5.23, 10.84], [3.77, 2.28, 1.95], [1.74, 2.08, 9.94], [7.22, 7.27, 9.33], [7.05, 2.66, 9.9], [9.35, 3.42, 3.25], [9.24, 9.91, 1.67], [10.4, 5.79, 4.65], [8.51, 10.81, 7.39], [2.81, 4.61, 0.04], [6.16, 5.81, 6.83], [7.75, 10.05, 10.19], [1.26, 7.71, 8.66], [6.01, 0.75, 6.0], [2.89, 9.12, 11.09], [9.8, 5.83, 9.21]], "Ti": [[4.73, 0.55, 10.37], [4.59, 9.98, 3.95], [1.33, 6.24, 2.29]]}}, "density": {"method": "The volume that VASP's r²SCAN+rVV10 gave after the learned potential's quench.", "known_error": "It was 4% from the measured density (root mean square) in 45 oxide glasses and dense films.", "g_per_cm3": 4.09}, "thermal_conductivity": {"method": "Calculated by the harmonic theory of Allen and Feldman, in r²SCAN+rVV10 without spin, by our plane-wave PAW DFT code. That relaxed the cell's atoms again at its volume, to 0.003 eV/Å, and found its force constants by perturbation theory, at 500 eV and Γ. They were interpolated to 4×4×4 wavevectors, with the long-ranged forces of the Born charges. A mode's diffusivity sums its couplings to the others by the heat flux, and we gave that sum's delta function a Gaussian's standard deviation of 1.2 meV, which is four spacings of the lower half of the modes. The modes have Bose–Einstein statistics, and the structure is frozen at every temperature. Anharmonicity, the long free paths of sound waves, any electrons' heat and a film's interfaces are left out.", "known_error": "It usually reads low, and it failed its check on films. For about 55 bulk oxide glasses at room temperature, it gave a median 0.8 of the measured value, and 0.65 to 1.1 for eight in ten. About a quarter of those were measured as diffusivities, which we multiplied by our own heat capacities. For 19 oxide and nitride films the median was 0.8 too, but that range was 0.5 to 1.6, and it predicted the changes between one laboratory's films no better than assuming none. In–Zn and In–Ga–Zn oxides read 0.45 to 0.75, and no oxide of Hf or Zr could be checked. Other temperatures are nearly unchecked, and the cold values can be much lower still, as Si₃N₄'s was at 100 K.", "at_300_k_w_per_m_k": 0.687, "along_x_y_and_z_at_300_k_w_per_m_k": [0.762, 0.678, 0.619], "by_temperature_w_per_m_k": {"100 K": 0.389, "150 K": 0.509, "200 K": 0.589, "250 K": 0.645, "300 K": 0.687, "400 K": 0.742, "500 K": 0.777, "600 K": 0.799}}, "dielectric_response": {"method": "Perturbation theory in r²SCAN+rVV10 by our DFT code, on a shifted 2×2×2 mesh, with the ions' part from the harmonic modes at Γ. One soft mode can dominate that part in a cell.", "known_error": "These weren't themselves checked against measurements. In 356 oxide cells both constants were a median 2% above those of a method in VASP, whose static constant erred by about 25% against measured oxides. That one was 1.6 to 1.8 times too high for five of nine films with much La or Zr, and only 0.4 to 0.6 of the four highest measured constants, those of Nb₂O₅, SrTa₂O₆, LaLuO₃ and a bismuth borate.", "electronic_dielectric_constant": 3.13, "static_dielectric_constant": 12.7, "mean_born_charges_e": {"La": 4.0, "O": -1.98, "Si": 3.36, "Ti": 3.8}}, "run_times": ["r²SCAN+rVV10 relaxation, perturbation theory with a field and Allen–Feldman sums in our DFT code (99 atoms): 534 s on 16 vCPUs (AMD EPYC)."]}